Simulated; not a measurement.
{"material": "amorphous Ti₀.₉Sn₀.₁O₂ on 3C-SiC", "family": "amorphous insulators on silicon, germanium and other cubic channels", "design": {"channel": "3C-SiC", "host": "Ti", "guest": "Sn", "share": 0.1, "nitrogen": 0}, "what": "one cell of amorphous Ti₀.₉Sn₀.₁O₂", "formula": "Sn4Ti31O70", "method": "Quenched from the melt with the learned potential PET-MAD, which also gave the vibrations, and relaxed with its cell in r²SCAN (our DFT code). The gap with vibrations is from one snapshot, so its difference from the gap at rest is noisy. A gap is at Γ. It passes over one filled level for every 20 anions, and up to as many empty ones that are spread over fewer than ten atoms. The number of empty levels that are passed over is 1 in r²SCAN, 1 in HSE06, and in dielectric-dependent PBE0 1 at rest and 0 in the snapshot. So those four gaps may not all end on the same level. With no empty level passed over in each, and the same filled ones, the gaps would be 3.16, 4.36, 4.81 and 4.45 eV. Our DFT code is version 0.2.0, and VASP is version 6.6.1, in our patched build r10. PET-MAD gives forces in two ways, as the gradient of its energy and by a quicker direct prediction, which needn't agree with it. This cell was quenched with the gradient, and the glasses in the method's own check against measurements with the direct forces. The optical permittivity is from r²SCAN in VASP.", "check_against_measurements": {"summary": "This method failed its check, against internal photoemission from one group on 12 channels and photoemission from seven groups on silicon. Between channels, a change in the insulator's conduction edge over the channel's valence edge was 0.68 eV off (root mean square), where 0.5 was allowed and predicting no change gives 0.70. A change of insulator was 0.69 eV off for electrons, against 0.64, and 0.87 for holes, against 0.92. Without silica, both were about twice as far off as predicting no change. Against internal photoemission, the conduction edges of insulators other than silica lay 0.5 eV too low on silicon, on average, and 0.5 eV too high on germanium. Barriers for holes were 0.7 eV too high on average, and Al₂O₃'s and HfO₂'s on silicon 0.9 to 2.3 eV too high. Nine of the alloy channels weren't compared, SiGe among them. The channel's gap, which the barrier for electrons subtracts, is unchecked, as are the density, the permittivity and the bonds.", "properties": {}}, "caveats": ["By our own rule, a cell is partly crystallised if its cations' strongest Bragg peak is over half a perfect crystal's. Glassy ones have 0.15 to 0.4 of it, and some lie between.", "The hybrid's gaps of these glasses can miss those of real films by about 2 eV either way. Silica's is 9.9 eV against a measured 8.9 (Afanas'ev and Stesmans, 2000)."], "quench_ps": 14.7, "partly_crystallised": false, "density_g_cm3": 3.658, "optical_permittivity_zz": 4.62, "gap_ev": {"r2scan": 3.257, "hse06": 4.434, "dielectric_dependent_pbe0": 4.879, "dielectric_dependent_pbe0_with_vibrations": 4.453}, "cations": {"Sn": {"anions_around": 5.5, "median_bond_angstrom": 2.028}, "Ti": {"anions_around": 5.258, "median_bond_angstrom": 1.919}}, "largest_force_left_ev_angstrom": 0.132, "structure_from_learned_potential": {"lattice_angstrom": [[11.272, 0.0, 0.0], [0.0, 11.272, 0.0], [0.0, 0.0, 11.272]], "sites_fractional": [["O", 0.3599, 0.1989, 0.2711], ["Ti", 0.0727, 0.2411, 0.9654], ["Ti", 0.1467, 0.955, 0.0901], ["O", 0.6804, 0.4808, 0.2902], ["Ti", 0.3621, 0.4432, 0.4748], ["O", 0.0068, 0.4071, 0.5548], ["O", 0.2013, 0.4951, 0.4155], ["Ti", 0.9548, 0.2647, 0.5208], ["O", 0.6928, 0.4826, 0.641], ["O", 0.8576, 0.5057, 0.8011], ["Ti", 0.241, 0.1663, 0.4125], ["O", 0.3141, 0.2952, 0.4726], ["O", 0.1056, 0.1935, 0.522], ["Ti", 0.6628, 0.64, 0.6237], ["O", 0.5117, 0.1172, 0.1143], ["O", 0.4599, 0.5601, 0.0577], ["O", 0.0775, 0.1063, 0.0674], ["O", 0.2918, 0.6869, 0.2234], ["O", 0.5311, 0.8253, 0.8335], ["Ti", 0.6559, 0.7962, 0.1108], ["O", 0.7436, 0.3914, 0.9798], ["O", 0.2778, 0.9351, 0.1817], ["Ti", 0.2311, 0.5422, 0.2637], ["O", 0.9036, 0.2066, 0.9107], ["O", 0.8615, 0.8305, 0.9203], ["O", 0.2511, 0.4039, 0.1757], ["O", 0.9508, 0.2854, 0.1152], ["Ti", 0.9928, 0.1614, 0.2276], ["O", 0.0845, 0.565, 0.2013], ["O", 0.9195, 0.1698, 0.6633], ["O", 0.896, 0.0364, 0.2184], ["Ti", 0.7168, 0.4382, 0.8086], ["Ti", 0.4965, 0.6711, 0.9536], ["Ti", 0.8799, 0.8811, 0.2544], ["O", 0.4716, 0.7988, 0.0681], ["O", 0.0205, 0.8509, 0.1371], ["O", 0.0391, 0.6466, 0.5065], ["O", 0.7414, 0.0014, 0.7825], ["Ti", 0.3113, 0.1969, 0.8312], ["O", 0.0628, 0.7085, 0.9103], ["Ti", 0.5178, 0.0273, 0.5125], ["O", 0.782, 0.3176, 0.4955], ["O", 0.4987, 0.6637, 0.6406], ["O", 0.9187, 0.5791, 0.0276], ["O", 0.7117, 0.2817, 0.7424], ["O", 0.5481, 0.0758, 0.3567], ["Ti", 0.1052, 0.8406, 0.8056], ["Sn", 0.5346, 0.5177, 0.2099], ["O", 0.3658, 0.3389, 0.7924], ["O", 0.929, 0.2395, 0.3565], ["Ti", 0.0903, 0.1003, 0.6888], ["Ti", 0.9785, 0.4678, 0.1353], ["O", 0.1149, 0.5366, 0.7299], ["O", 0.4406, 0.1046, 0.8745], ["Ti", 0.3814, 0.8164, 0.2111], ["Ti", 0.6253, 0.312, 0.5568], ["O", 0.6611, 0.6969, 0.9831], ["Ti", 0.5605, 0.0666, 0.9768], ["O", 0.4097, 0.5138, 0.3339], ["O", 0.4929, 0.3467, 0.1548], ["Ti", 0.9394, 0.7487, 0.0298], ["Ti", 0.0475, 0.8077, 0.5208], ["O", 0.5867, 0.3033, 0.3941], ["O", 0.4508, 0.8508, 0.353], ["O", 0.9429, 0.8513, 0.3959], ["Ti", 0.1167, 0.5253, 0.5696], ["Ti", 0.4217, 0.7868, 0.7273], ["O", 0.2965, 0.5232, 0.6061], ["O", 0.5704, 0.1622, 0.5862], ["Sn", 0.4213, 0.499, 0.7351], ["O", 0.0415, 0.9934, 0.7968], ["O", 0.3765, 0.6473, 0.835], ["Ti", 0.3435, 0.2839, 0.1343], ["Ti", 0.5421, 0.1992, 0.2645], ["O", 0.2542, 0.8352, 0.7302], ["Sn", 0.014, 0.5404, 0.8675], ["Ti", 0.7161, 0.8533, 0.8452], ["Ti", 0.8047, 0.1531, 0.7881], ["O", 0.7307, 0.745, 0.7265], ["O", 0.1241, 0.2241, 0.816], ["O", 0.6934, 0.6755, 0.4734], ["O", 0.1004, 0.9755, 0.5745], ["Ti", 0.7857, 0.2588, 0.0417], ["O", 0.3308, 0.0464, 0.4705], ["O", 0.7105, 0.8915, 0.2638], ["Ti", 0.2627, 0.9333, 0.5791], ["O", 0.1346, 0.1313, 0.2928], ["O", 0.6895, 0.1622, 0.9494], ["O", 0.491, 0.4137, 0.5845], ["O", 0.5725, 0.5211, 0.8354], ["Sn", 0.6165, 0.8028, 0.3847], ["O", 0.1836, 0.9008, 0.9542], ["O", 0.212, 0.8104, 0.4915], ["O", 0.8887, 0.4458, 0.2611], ["O", 0.2622, 0.2291, 0.995], ["O", 0.582, 0.6962, 0.2331], ["O", 0.2566, 0.0913, 0.703], ["O", 0.0687, 0.4101, 0.9783], ["Ti", 0.7666, 0.3527, 0.3263], ["O", 0.8211, 0.7549, 0.1472], ["O", 0.431, 0.9098, 0.6169], ["O", 0.6359, 0.9243, 0.513], ["O", 0.7168, 0.2461, 0.2021], ["O", 0.0161, 0.7915, 0.6806], ["O", 0.655, 0.9283, 0.0063]]}, "structure_after_r2scan": {"lattice_angstrom": [[10.897, -0.144, -0.325], [-0.144, 11.425, 0.254], [-0.325, 0.254, 11.242]], "sites_fractional": [["O", 0.3646, 0.2146, 0.2253], ["Ti", 0.0754, 0.2443, 0.9628], ["Ti", 0.1571, 0.9611, 0.0984], ["O", 0.6938, 0.4997, 0.2731], ["Ti", 0.339, 0.441, 0.4532], ["O", 0.0084, 0.4026, 0.536], ["O", 0.1891, 0.5207, 0.392], ["Ti", 0.9434, 0.2624, 0.5173], ["O", 0.6795, 0.4622, 0.6247], ["O", 0.825, 0.5439, 0.7721], ["Ti", 0.218, 0.1527, 0.4415], ["O", 0.2825, 0.2977, 0.4212], ["O", 0.1026, 0.1931, 0.5434], ["Ti", 0.693, 0.6242, 0.6392], ["O", 0.5438, 0.0967, 0.1226], ["O", 0.3676, 0.5953, 0.0959], ["O", 0.0956, 0.1115, 0.0745], ["O", 0.2802, 0.7265, 0.2698], ["O", 0.5376, 0.8052, 0.8575], ["Ti", 0.6592, 0.7858, 0.131], ["O", 0.7685, 0.3786, 0.959], ["O", 0.2959, 0.9573, 0.1946], ["Ti", 0.2319, 0.577, 0.2451], ["O", 0.9103, 0.1931, 0.9097], ["O", 0.8697, 0.802, 0.933], ["O", 0.1894, 0.4159, 0.1683], ["O", 0.9627, 0.2785, 0.1102], ["Ti", 0.9973, 0.1563, 0.2297], ["O", 0.0825, 0.6122, 0.1624], ["O", 0.9143, 0.1611, 0.6616], ["O", 0.8882, 0.0412, 0.1992], ["Ti", 0.7114, 0.4163, 0.7974], ["Ti", 0.4444, 0.6877, 0.9864], ["Ti", 0.8917, 0.8841, 0.2469], ["O", 0.4619, 0.8228, 0.0818], ["O", 0.0295, 0.855, 0.1463], ["O", 0.0257, 0.655, 0.4959], ["O", 0.7404, 0.9929, 0.7847], ["Ti", 0.3095, 0.1947, 0.833], ["O", 0.0773, 0.699, 0.9173], ["Ti", 0.5303, 0.026, 0.5028], ["O", 0.7815, 0.3227, 0.4776], ["O", 0.5163, 0.645, 0.6505], ["O", 0.9128, 0.5665, 0.0175], ["O", 0.7117, 0.2666, 0.7358], ["O", 0.5509, 0.0939, 0.3524], ["Ti", 0.1199, 0.8331, 0.8192], ["Sn", 0.5324, 0.5382, 0.1994], ["O", 0.3569, 0.3295, 0.7712], ["O", 0.9344, 0.2305, 0.3547], ["Ti", 0.0837, 0.0885, 0.6946], ["Ti", 0.0123, 0.4625, 0.124], ["O", 0.0936, 0.5367, 0.7184], ["O", 0.4362, 0.1009, 0.8938], ["Ti", 0.3929, 0.8369, 0.2375], ["Ti", 0.6144, 0.3179, 0.5331], ["O", 0.5997, 0.642, 0.0507], ["Ti", 0.5656, 0.0445, 0.9865], ["O", 0.3986, 0.5071, 0.3148], ["O", 0.4863, 0.3829, 0.1246], ["Ti", 0.9587, 0.7234, 0.052], ["Ti", 0.0588, 0.8092, 0.5272], ["O", 0.576, 0.3193, 0.3721], ["O", 0.4683, 0.8751, 0.382], ["O", 0.951, 0.8665, 0.393], ["Ti", 0.1065, 0.5324, 0.5595], ["Ti", 0.4415, 0.7706, 0.7303], ["O", 0.2848, 0.5199, 0.5927], ["O", 0.5715, 0.1655, 0.5703], ["Sn", 0.4192, 0.4916, 0.7208], ["O", 0.0374, 0.9748, 0.7979], ["O", 0.3811, 0.6299, 0.8357], ["Ti", 0.3246, 0.332, 0.1234], ["Ti", 0.536, 0.2084, 0.2461], ["O", 0.2778, 0.8334, 0.7532], ["Sn", 0.9925, 0.5531, 0.8518], ["Ti", 0.7262, 0.8482, 0.8515], ["Ti", 0.8039, 0.1434, 0.7871], ["O", 0.7258, 0.7536, 0.7297], ["O", 0.1237, 0.2068, 0.8165], ["O", 0.7181, 0.6773, 0.4918], ["O", 0.1086, 0.9762, 0.5741], ["Ti", 0.7926, 0.2482, 0.0382], ["O", 0.3414, 0.0509, 0.4897], ["O", 0.7135, 0.8815, 0.2635], ["Ti", 0.2794, 0.938, 0.6046], ["O", 0.1332, 0.1004, 0.3115], ["O", 0.6939, 0.1455, 0.9488], ["O", 0.4683, 0.403, 0.566], ["O", 0.5675, 0.4681, 0.8302], ["Sn", 0.6358, 0.8085, 0.4074], ["O", 0.195, 0.8994, 0.9683], ["O", 0.2262, 0.81, 0.5195], ["O", 0.9156, 0.4413, 0.2456], ["O", 0.2629, 0.2615, 0.9879], ["O", 0.561, 0.7094, 0.2635], ["O", 0.2604, 0.0811, 0.7133], ["O", 0.0537, 0.4108, 0.9527], ["Ti", 0.7758, 0.369, 0.3078], ["O", 0.8268, 0.743, 0.1554], ["O", 0.4551, 0.9011, 0.6274], ["O", 0.6676, 0.9401, 0.5143], ["O", 0.7183, 0.2644, 0.1896], ["O", 0.0335, 0.7809, 0.686], ["O", 0.6733, 0.9027, 0.0143]]}, "run_times": ["r²SCAN and HSE06 on the channel's crystal in our DFT code (8 atoms): 9 s on 16 vCPUs (AMD EPYC).", "melt and quench of the insulator on the channel with PET-MAD, 10 runs (234 atoms): 547 to 1,617 s each on 16 vCPUs (AMD EPYC, Intel Xeon).", "r²SCAN relaxation of the stack in our DFT code, 10 runs (234 atoms): 91 to 349 s each on 16 vCPUs (AMD EPYC, Intel Xeon).", "melt, quench and vibrations of the glass with PET-MAD, on its energy's gradient, 6 runs (105 atoms): 10,091 to 10,560 s each on 4 vCPUs (AMD EPYC).", "r²SCAN relaxation of the glass in our DFT code, 6 runs (105 atoms): 224 to 748 s each on 16 vCPUs (AMD EPYC, Intel Xeon).", "levels of the glass in our DFT code, once with HSE06 and twice with dielectric-dependent PBE0, 6 runs (105 atoms): 356 to 1,175 s each on 16 vCPUs (AMD EPYC, Intel Xeon)."]}